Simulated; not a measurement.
{"formula": "RbTmO2", "space_group": "R-3m", "property": "orbital make-up of the electronic states", "method": {"name": "r²SCAN, with Löwdin's projections of the states", "program": "our DFT code", "known_error": "In our tests on 61 crystals, our DFT code and VASP agreed within 0.05 eV on a centre and 1 point on a share nine times in ten, but another choice of orbitals often changes a share by 10 to 60% of itself, and typically moves a centre by 0.1 eV, or by 0.3 for an early metal's d and 0.7 for a metal's p."}, "notes": ["Our DFT code projects the states on free atoms' orbitals, made orthogonal by Löwdin's method, and our own script averages over energy, so counts and shares are approximate.", "A shell's centre is the mean energy of the middle 80% of its filled states, over all its element's atoms, and its marks are the means around their 10% and 90% points. Its count includes its share of the bonds, so a formally empty shell has one too.", "What a shell has below the lowest energy that is counted, as in the 2s bands of N, O and F, is left out, so its count can be short.", "Energies are from the valence-band top, and states are counted down to −12 eV, or −17 for Rb 4p. A shell may have gaps between its marks, so its centre is a mean and needn't be a level. Weight in a distant band can pull a mark far out, and the centre too.", "The shares of the highest filled and the lowest empty state are means over any states that are degenerate with them. Those within 0.3 eV can differ, since a flatter band nearby can outweigh that state.", "The d shell of Tm is wide enough to take in part of the neighbours' states, so its weight in the filled states can be too high.", "These states are calculated without spin–orbit coupling, which would split Rb 4p.", "The remaining notes are on the crystal's structure and ground state.", "Tm is calculated as trivalent, with its 4f electrons held in the core, so their moment and levels are left out. Its PAW file is pslibrary's, regenerated with an added f projector that was set by agreement with VASP.", "Tm's empty 4f level may really lie below the conduction band, and narrow the gap.", "The gap in r²SCAN is usually too narrow, unless a real 4f level lies inside it."], "caution": "Some of these results are doubtful; see the notes after them.", "values": {"filled_shells": {"Rb 4p": {"electrons_per_atom": 5.9, "centre_eV": -10.05, "lower_mark_eV": -11.0, "upper_mark_eV": -9.6}, "Tm 5d": {"electrons_per_atom": 1.3, "centre_eV": -1.69, "lower_mark_eV": -2.8, "upper_mark_eV": -0.8}, "O 2p": {"electrons_per_atom": 5.1, "centre_eV": -1.13, "lower_mark_eV": -2.2, "upper_mark_eV": -0.2}}, "shares_within_0.3_eV_of_the_valence_band_top_percent": {"O 2p": 95, "Tm 5d": 1, "the rest": 4}, "shares_within_0.3_eV_of_the_conduction_band_bottom_percent": {"Tm 5d": 43, "O 2p": 4, "the rest": 53}, "shares_of_the_highest_filled_state_percent": {"O 2p": 98, "the rest": 2}, "shares_of_the_lowest_empty_state_percent": {"Tm 5d": 44, "O 2p": 4, "the rest": 53}}, "structure": {"cell": {"a": 3.413, "c": 19.455}, "sites": [["Rb", "3a", 0, 0, 0], ["Tm", "3b", 0, 0, 0.5], ["O", "6c", 0, 0, 0.2244]], "relaxed_in": "r²SCAN", "starting_structure": "a measured one from the Crystallography Open Database"}, "ground_state": {"method": "r²SCAN", "program": "our DFT code", "energy_above_hull_meV_per_atom": 0, "magnetic_order_without_4f_moments": "none"}, "notes_on_the_results": {"notes": ["The highest energy at which Rb 4p holds most of the states is −9.34 eV, and the next band begins 6.35 eV above that.", "The rest of the states lies in shells that aren't named, such as most elements' outer s, or in no orbital, as between the atoms. At the conduction-band bottom it is so large that the named shells are a poor description. Most metals' empty p shells aren't projected on, so their neighbours' counts and shares take in part of that weight."]}, "run_times": {"this_property": ["Our DFT code, r²SCAN single point with density of states (4 atoms, 9×9×9 k-mesh, 19×19×19 k-mesh for the density of states): 19 s on 4 vCPUs (AMD EPYC)."]}}